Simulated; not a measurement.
{"series": "insertion in a surface bond, as the crystal changes (reaction: SiH₂(g) + H* → SiH₃*; face: (111); cover of the other sites: H)", "what_changes": "the crystal", "about": "These values are gathered from the members' own records, and the series may have further members that aren't given here. A pair of members is compared in the methods that have both. The methods disagree on it if two put it in opposite orders, each by more than any stated margin, and it's otherwise too close to tell if one is within that margin. Signs are counted likewise. A percentage is null where the mean size is within the margin. Agreement between methods doesn't show that they're right.", "quantities": [{"quantity": "the largest rise on the whole way from the reactants to the products, any desorption included, in eV", "methods_and_checks": ["Plane-wave PAW DFT on slabs in the DFT code, with no zero-point terms. A learned potential proposed the structures, r²SCAN+rVV10 converged them, and any other method is a single point on those. This sort of step hasn't been checked against measurements. Where 17 of our saddles' energies from the gas were set against experiments, mostly for small molecules on silicon and metals, r²SCAN+rVV10 was off by 0.38 eV on average (70% of their mean size), and too low in 16. On the same structures the error was 0.30 eV (55%) in rev-vdW-DF2, 0.28 eV (51%) in RPBE. RPBE has no dispersion term, so can put a state that dispersion binds, as it does a large adsorbed molecule, far too high. The methods' agreement is therefore also counted without it. A value “on a cluster” is a hybrid's on the slab, corrected to the named method on a cluster that is cut from it, and so isn't independent of that hybrid's."], "members": [{"member": "Ge, at a surface Ge atom", "note": "No saddle was found. Its own record lists a doubt.", "r²SCAN+rVV10": 0.0}, {"member": "Si, at a surface Si atom", "note": "No saddle was found. Its own record lists a doubt.", "r²SCAN+rVV10": 0.0}]}, {"quantity": "the reaction energy, in eV", "methods_and_checks": ["Plane-wave PAW DFT on slabs in the DFT code, with no zero-point terms. A learned potential proposed the structures, r²SCAN+rVV10 converged them, and any other method is a single point on those. This sort of step hasn't been checked against measurements. Where 17 of our saddles' energies from the gas were set against experiments, mostly for small molecules on silicon and metals, r²SCAN+rVV10 was off by 0.38 eV on average (70% of their mean size), and too low in 16. On the same structures the error was 0.30 eV (55%) in rev-vdW-DF2, 0.28 eV (51%) in RPBE. RPBE has no dispersion term, so can put a state that dispersion binds, as it does a large adsorbed molecule, far too high. The methods' agreement is therefore also counted without it. A value “on a cluster” is a hybrid's on the slab, corrected to the named method on a cluster that is cut from it, and so isn't independent of that hybrid's."], "members": [{"member": "Ge, at a surface Ge atom", "note": "Its own record lists a doubt.", "r²SCAN+rVV10": -3.11, "CCSD(T) on a cluster": -2.89, "HSE06-D3(BJ)": -3.17, "rev-vdW-DF2": -2.88, "RPBE": -2.57, "ωB97M-V": -2.83}, {"member": "Si, at a surface Si atom", "note": "Its own record lists a doubt.", "r²SCAN+rVV10": -2.99, "CCSD(T) on a cluster": -2.77, "HSE06-D3(BJ)": -3.06, "rev-vdW-DF2": -2.77, "RPBE": -2.44, "ωB97M-V": -2.71}], "agreement": {"margin": 0.03, "all methods but CCSD(T) on a cluster and RPBE": {"on_each_member's_sign": {"agree": 2, "disagree": 0}, "on_each_pair's_order": {"agree": 1, "disagree": 0}}, "all methods": {"on_each_member's_sign": {"agree": 2, "disagree": 0}, "on_each_pair's_order": {"agree": 1, "disagree": 0}}, "HSE06-D3(BJ) against r²SCAN+rVV10": {"on_each_member's_sign": {"agree": 2, "disagree": 0}, "on_each_pair's_order": {"agree": 1, "disagree": 0}, "mean_difference": -0.065, "mean_absolute_difference_as_percent_of_the_mean_size": 2.1, "mean_absolute_difference_in_changes_between_members_as_percent_of_their_mean_size": 8.3}, "rev-vdW-DF2 against r²SCAN+rVV10": {"on_each_member's_sign": {"agree": 2, "disagree": 0}, "on_each_pair's_order": {"agree": 1, "disagree": 0}, "mean_difference": 0.225, "mean_absolute_difference_as_percent_of_the_mean_size": 7.4, "mean_absolute_difference_in_changes_between_members_as_percent_of_their_mean_size": 8.3}, "ωB97M-V against r²SCAN+rVV10": {"on_each_member's_sign": {"agree": 2, "disagree": 0}, "on_each_pair's_order": {"agree": 1, "disagree": 0}, "mean_difference": 0.28, "mean_absolute_difference_as_percent_of_the_mean_size": 9.2, "mean_absolute_difference_in_changes_between_members_as_percent_of_their_mean_size": 0.0}, "CCSD(T) on a cluster against r²SCAN+rVV10": {"on_each_member's_sign": {"agree": 2, "disagree": 0}, "on_each_pair's_order": {"agree": 1, "disagree": 0}, "mean_difference": 0.22, "mean_absolute_difference_as_percent_of_the_mean_size": 7.2, "mean_absolute_difference_in_changes_between_members_as_percent_of_their_mean_size": 0.0}, "RPBE against r²SCAN+rVV10": {"on_each_member's_sign": {"agree": 2, "disagree": 0}, "on_each_pair's_order": {"agree": 1, "disagree": 0}, "mean_difference": 0.545, "mean_absolute_difference_as_percent_of_the_mean_size": 17.9, "mean_absolute_difference_in_changes_between_members_as_percent_of_their_mean_size": 8.3}}}]}